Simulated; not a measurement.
{"formula": "MgHgSe2", "space_group": "I-42d", "property": "electronic permittivity and Born charges", "method": {"name": "HSE06 perturbation theory, with the ions held, on the structure from r²SCAN+rVV10", "program": "dft", "known_error": "In our tests of HSE06 on 19 crystals without moments, the electronic permittivity was typically 2% from the measured one, and at worst 35% too low."}, "notes": ["The indices and the reflectance, at normal incidence, hold well below the gap and above the vibrations, and the polarisability is by Clausius and Mossotti's relation. A single permittivity is a mean over directions, and the single index and the reflectance follow from the mean electronic permittivity. The principal indices are listed lowest first, and the birefringence is their spread.", "Tensors have x along a and y in the plane of a and b, and a Born tensor is that of the atom at its site's listed position, with a row for each direction of the field.", "The structure's stability wasn't tested in HSE06.", "The values leave out spin–orbit coupling.", "The remaining notes are on the crystal's structure and ground state.", "The gap in r²SCAN+rVV10 is typically 20 to 30% too narrow, by our tests."], "caution": "Some of these results are doubtful; see the notes after them.", "structure": {"cell": {"a": 6.01, "c": 12.147}, "sites": [["Mg", "4a", 0, 0, 0], ["Hg", "4b", 0, 0, 0.5], ["Se", "8d", 0.2347, 0.25, 0.125]], "relaxed_in": "r²SCAN+rVV10", "starting_structure": "a calculated one from the Alexandria database"}, "values": {"electronic_permittivity": 6.12, "refractive_index": 2.47, "principal_refractive_indices": [2.468, 2.468, 2.486], "birefringence": 0.018, "reflectance_below_the_gap": 0.18, "electronic_polarisability_Å3_per_formula_unit": 16.5, "electronic_permittivity_tensor": [[6.09, 0, 0], [0, 6.09, 0], [0, 0, 6.18]], "born_charges_e": [{"site": "Mg", "mean": 1.93, "tensor": [[1.99, 0.35, 0], [-0.35, 1.99, 0], [0, 0, 1.82]]}, {"site": "Hg", "mean": 2.6, "tensor": [[2.53, -0.33, 0], [0.33, 2.53, 0], [0, 0, 2.74]]}, {"site": "Se", "mean": -2.27, "tensor": [[-2.3, 0, 0], [0, -2.23, 0.13], [0, 0.1, -2.28]]}]}, "ground_state": {"method": "r²SCAN+rVV10", "program": "dft", "energy_above_hull_meV_per_atom": 36, "magnetic_order": "none"}, "notes_on_the_results": {"notes": ["Those differ slightly, which adds to the error of any difference between the runs, and can by itself fail a check.", "The field's k-mesh was a little too coarse. So HSE06's response is corrected by two thirds of the change that r²SCAN shows from that mesh to a converged one, since HSE06's electronic permittivity changed by about that share in our tests. Uncorrected, the mean electronic permittivity is 5.95.", "Where the gap without exact exchange is narrow or closed, as it is here, HSE06's electronic permittivity can be far off."]}, "run_times": {"this_property": ["HSE06 single point (8 atoms, 36 k-points): 17 s on 16 vCPUs (Intel Xeon).", "HSE06 DFPT permittivity and Born charges with their ground state (8 atoms, 36 k-points): 8.0 min on 16 vCPUs (AMD EPYC).", "r²SCAN DFPT permittivity and Born charges with their ground state (8 atoms, 36 k-points): 2.2 min on 4 vCPUs (Intel Xeon).", "r²SCAN DFPT permittivity and Born charges with their ground state (8 atoms, 5×5×5 k-mesh, 8×8×8 k-mesh for the density and further k-points of its own for the field's response): 46 s on 16 vCPUs (Intel Xeon).", "Together these used 2.5 vCPU-hours."]}}